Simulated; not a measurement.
{"formula": "BeO", "space_group": "I4/m", "property": "orbital make-up of the electronic states", "method": {"name": "r²SCAN, with Löwdin's projections of the states", "program": "our DFT code", "known_error": "In our tests on 61 crystals, our DFT code and VASP agreed within 0.05 eV on a centre and 1 point on a share nine times in ten, but another choice of orbitals often changes a share by 10 to 60% of itself, and typically moves a centre by 0.1 eV, or by 0.3 for an early metal's d and 0.7 for a metal's p."}, "notes": ["Our DFT code projects the states on free atoms' orbitals, made orthogonal by Löwdin's method, and our own script averages over energy, so counts and shares are approximate.", "A shell's centre is the mean energy of the middle 80% of its filled states, over all its element's atoms, and its marks are the means around their 10% and 90% points. Its count includes its share of the bonds, so a formally empty shell has one too.", "What a shell has below the lowest energy that is counted, as in the 2s bands of N, O and F, is left out, so its count can be short.", "Energies are from the valence-band top, and states are counted down to −12 eV. A shell may have gaps between its marks, so its centre is a mean and needn't be a level. Weight in a distant band can pull a mark far out, and the centre too.", "The shares of the highest filled and the lowest empty state are means over any states that are degenerate with them. Those within 0.3 eV can differ, since a flatter band nearby can outweigh that state.", "The remaining notes are on the crystal's structure and ground state.", "The gap in r²SCAN is typically 20 to 30% too narrow, by our tests."], "caution": "Some of these results are doubtful; see the notes after them.", "structure": {"cell": {"a": 6.786, "c": 2.763}, "sites": [["Be", "8h", 0.1292, 0.2959, 0], ["O", "8h", 0.1035, 0.718, 0]], "relaxed_in": "r²SCAN", "starting_structure": "a calculated one from the Alexandria database"}, "values": {"filled_shells": {"O 2p": {"electrons_per_atom": 5.0, "centre_eV": -2.45, "lower_mark_eV": -5.1, "upper_mark_eV": -0.6}}, "shares_within_0.3_eV_of_the_valence_band_top_percent": {"O 2p": 96, "the rest": 4}, "shares_within_0.3_eV_of_the_conduction_band_bottom_percent": {"O 2p": 3, "the rest": 97}, "shares_of_the_highest_filled_state_percent": {"O 2p": 98, "the rest": 2}, "shares_of_the_lowest_empty_state_percent": {"O 2p": 1, "the rest": 99}}, "ground_state": {"method": "r²SCAN", "program": "our DFT code", "energy_above_hull_meV_per_atom": 104, "magnetic_order": "none"}, "notes_on_the_results": {"notes": ["The rest of the states lies in shells that aren't named, such as most elements' outer s, or in no orbital, as between the atoms. At the conduction-band bottom it is so large that the named shells are a poor description.", "The remaining notes are on the crystal's structure and ground state.", "The crystal lies 104 meV per atom above another structure of this formula, a measured one (COD 9008861) in space group P6_3mc."]}, "run_times": {"this_property": ["Our DFT code, r²SCAN single point with density of states (8 atoms, 10×10×10 k-mesh, 22×22×22 k-mesh for the density of states): 10 s on 16 vCPUs (AMD EPYC)."]}}